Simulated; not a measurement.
{"formula": "ScCr2Al4", "space_group": "I4/mmm", "property": "optical response and colour of a metal", "method": {"name": "r²SCAN", "program": "dft", "known_error": "In our tests on 21 metals, its reflectance near 633 nm missed the measured one by 4 percentage points in the median, but by 19 to 28 in copper, TiN and AuAl₂, and in an earlier test by 38 in VN."}, "notes": ["The spectrum is that of independent particles, without local fields or spin–orbit coupling. The free electrons' damping isn't calculated, but taken as 0.1 eV. The transitions between bands are smeared by 0.1 eV, and their lifetimes, which would smooth peaks and dips, are left out.", "A reflectance is a flat surface's at normal incidence, and the colour is that of its mirror reflection in daylight. They and ε are means over polarisations. The film is free-standing and has that mean ε, and the sunlight is AM1.5G. The sphere is far smaller than the wavelength, and a value for a range is a mean over photon energy. The dip is the lowest clear local minimum from 390 to 750 nm, and its place is only rough.", "These are the figures of the magnetic order that is given, and can change much with that order. The plasma energy and colour can be far off if the moments are false.", "The lowest plasmon is taken as the first energy at which ε₁ rises through zero with an ε₂ under 2, or under 5 if that zero is sharp. The strongest peak of energy loss can lie far higher. Over 8 eV ε₁ often grazes zero, so the plasmon can be many eV wide, and another zero could have counted. Its energy hasn't been tested against measurement.", "The remaining notes are on the crystal's structure and ground state.", "r²SCAN puts the magnetic metals Cr, Fe and Co too low in energy beside many of their compounds, so one that has been made can seem unstable, most of all where that element is among its competing phases.", "r²SCAN can give a metal moments that are too large, or that the real one lacks, and can choose the wrong order."], "structure": {"cell": {"a": 6.64, "c": 5.097}, "sites": [["Sc", "2a", 0, 0, 0], ["Cr", "4d", 0, 0.5, 0.25], ["Al", "8h", 0.3038, 0.3038, 0]], "relaxed_in": "r²SCAN", "starting_structure": "a calculated one from the Alexandria database"}, "values": {"unscreened_plasma_energy_of_free_electrons_eV": 2.7, "least_unscreened_plasma_energy_over_polarisations_eV": 1.36, "polarisation_of_plasmon_and_onset": "across c", "lowest_plasmon_eV": 16.02, "interband_onset_eV": null, "reflectance_percent": {"450 nm": 51, "550 nm": 50, "633 nm": 52, "650 nm": 52}, "permittivity_at_633_nm": {"ε1": 8.2, "ε2": 24}, "dip_in_reflectance": {"wavelength_nm": 520, "reflectance_percent": 49}, "interband_ε2": {"0.5 eV": 16, "0.75 eV": 25, "1 eV": 22, "1.25 eV": 22, "1.5 eV": 24, "2 eV": 24, "3 eV": 18, "5 eV": 11}, "colour_CIELAB": {"L*": 76, "a*": 2, "b*": 0, "C*": 2}, "sunlight_absorbed_by_an_opaque_piece_percent": 48, "daylight_through_a_10_nm_film_percent": 21, "width_of_hyperbolic_range_eV": 0.07, "absorption_of_a_small_sphere_in_water_um2_per_um3": {"400 to 700 nm": 11, "700 to 1350 nm": 4.2}, "mean_interband_ε2_from_800_to_2500_nm": 22}, "ground_state": {"method": "r²SCAN", "program": "dft", "energy_above_hull_meV_per_atom": 65, "magnetic_order": "ferrimagnetic"}, "notes_on_the_results": {"notes": ["The free electrons' plasma energy is 2.70 eV (3.2 across c and 1.4 along c). The plasmon is given for light polarised across c, where the crystal conducts best. That polarisation's ε₁ first rises through zero at 0.56 eV, but with an ε₂ of 24 that is too damped to count as a plasmon. The lowest zero that is sharp, or has little loss, is the plasmon at 16.02 eV.", "Up to 8 eV, the mean ε₂ of the transitions between bands has local peaks of 25 at 0.8 eV and 26 at 1.4 eV. For light polarised across c, the ε₂ of the transitions between bands is already over 1 at 0.3 eV, the lowest energy that is looked at, so no onset is given. A clear window, in which it stays under 1 just above the plasmon, is looked for only where the plasmon lies under 5 eV.", "At 633 nm, depending on the polarisation, it reflects 50% across c and 57% along c, a contrast of 6 points by the unrounded values.", "The absorption of a small sphere of it in water has no strong, clear peak between 0.5 and 5 eV, but rises to 45 μm² per μm³ by 5 eV. The sphere's plasmon needs ε₁ near −3.5 and a small ε₂.", "From 0.33 eV to 0.40 eV the crystal is hyperbolic: ε₁ is negative for one polarisation and positive for another, and in both larger in size than ε₂. The loss matters least at 0.34 eV, where ε is −61 + 56i across c and 20 + 18i along c. Its lower end is set by the positive ε₁, and just beyond it ε is 18 + 19i along c. Its upper end is set by the negative ε₁, and just beyond it ε is −35 + 36i across c."]}, "run_times": {"this_property": ["r²SCAN single point with independent-particle optics (14 atoms, 384 k-points, 96-point k-mesh for the optics, 150 bands, k·p interpolation between the k-points, spin-polarised): 57 s on 16 vCPUs (AMD EPYC)."]}}